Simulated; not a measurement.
{"formula": "La3Ir2Pd2Si4", "space_group": "Immm", "property": "relaxed structure and formation energy", "method": {"name": "r²SCAN", "program": "dft", "known_error": "On alloys and other crystals with few anions or none in our tests, it missed measured formation enthalpies by 0.05 eV per atom and volumes by 1.5% on average. Its competing phases and elements may have used any of our builds. Put on one zero, their energies agreed within 0.13 meV per atom in nine of ten, but about one magnetic run in fifty ended in another state."}, "notes": ["A learned potential took the relaxation's first steps, and DFT finished it. No distortion of lower symmetry was looked for, except any that an order of spins or orbitals brings, so the crystal may be unstable against one.", "The values with spin–orbit coupling rest on a further run, with no atom moved. All the others leave it out.", "The hull is built from a list of measured and predicted phases of these elements, in the same method. Most of those were relaxed by a learned potential and then loosely by DFT, which in a few left the potential's cell as it was.", "In our tests the cohesive energies of 22 transition metals missed by 0.4 eV per atom on average, and a compound carries its elements' errors in proportion.", "The states at the Fermi level are averaged over about 0.1 eV.", "A label such as La1 counts that element's sites, in the structure's order.", "The formation energy is relative to double hcp La, fcc Ir, fcc Pd (ferromagnetic in r²SCAN, unlike the real metal; the moments lower that metal by about 10 meV per Pd atom) and diamond Si.", "Our list of phases has no other structure of this formula, so none was compared."], "structure": {"cell": {"a": 4.161, "b": 4.208, "c": 25.073}, "sites": [["La", "2a", 0, 0, 0], ["La", "4j", 0.5, 0, 0.3534], ["Ir", "4i", 0, 0, 0.2495], ["Pd", "4j", 0.5, 0, 0.1005], ["Si", "4i", 0, 0, 0.4523], ["Si", "4j", 0.5, 0, 0.2003]], "relaxed_in": "r²SCAN", "before_relaxation": {"source": "a calculated one from the Open Quantum Materials Database", "space_group": "Immm", "cell": {"a": 4.156, "b": 4.224, "c": 25.163}, "sites": [["La", "2a", 0, 0, 0], ["La", "4j", 0.5, 0, 0.3529], ["Ir", "4i", 0, 0, 0.2496], ["Pd", "4j", 0.5, 0, 0.0997], ["Si", "4i", 0, 0, 0.4526], ["Si", "4j", 0.5, 0, 0.1995]]}}, "values": {"formation_energy_eV_per_atom": -1.075, "energy_above_hull_meV_per_atom": 0, "cohesive_energy_eV_per_atom": 5.88, "band_gap_eV": 0.0, "states_at_fermi_level_per_eV_per_atom": 0.61, "unenhanced_sommerfeld_coefficient_mJ_per_K2_per_mol_of_atoms": 1.43, "density_g_per_cm3": 8.52, "volume_Å3_per_atom": 19.95, "magnetic_order": "none", "formation_energy_with_spin_orbit_eV_per_atom": -1.067, "band_gap_with_spin_orbit_eV": 0.0, "states_at_fermi_level_with_spin_orbit_per_eV_per_atom": 0.61, "dimensions_of_bonding": 3, "is_polar": false, "nearest_neighbours_Å": {"Si–Si": 2.39, "Ir–Si": 2.42, "Pd–Si": 2.49, "La–Pd": 3.18, "La–Si": 3.19}, "neighbours": {"La1": "8 Si at 3.19 Å and 4 Pd at 3.27 Å", "La2": "4 Pd at 3.18 Å, 6 Si (2 at 3.24 and 4 at 3.25 Å) and 4 Ir at 3.33 Å [1 more Si at 3.84 Å]", "Ir": "4 Si (2 at 2.42 and 2 at 2.45 Å), 4 Ir at 2.96 Å and 4 La at 3.33 Å", "Pd": "3 Si (2 at 2.49 and 1 at 2.50 Å) and 6 La (4 at 3.18 and 2 at 3.27 Å)", "Si1": "1 Si at 2.39 Å, 2 Pd at 2.49 Å and 6 La (4 at 3.19 and 2 at 3.24 Å)", "Si2": "4 Ir (2 at 2.42 and 2 at 2.45 Å), 1 Pd at 2.50 Å and 4 La at 3.25 Å [1 more La at 3.84 Å]"}, "lowest_mixture_of_other_formulas": [{"formula": "LaPdSi", "space_group": "P2_1/c", "share_of_atoms": 0.545, "formation_energy_eV_per_atom": -0.994, "structure_is_from": "the Materials Project"}, {"formula": "LaIr2Si2", "space_group": "I4/mmm", "share_of_atoms": 0.455, "formation_energy_eV_per_atom": -1.125, "structure_is_from": "the Materials Project"}], "energy_above_that_mixture_meV_per_atom": -21}, "notes_on_the_results": {"notes": ["The relaxed crystal is itself among the listed phases, one from OQMD.", "No lower state came from starting with parallel or opposed spins."]}, "run_times": {"relaxation_and_ground_state": ["The learned potential PET-MAD, first guess at the structure, which DFT may not use (11 atoms): 16 s on 4 vCPUs (AMD EPYC).", "r²SCAN single point, 8 runs (11 atoms): from 11 s (144 k-points, light settings) to 31 s (400 k-points) on 4 vCPUs, summing to 2.5 min.", "r²SCAN single point, 4 runs (22 atoms, spin-polarised, light settings): from 16 s (100 k-points) to 25 s (72 k-points) on 16 vCPUs (AMD EPYC), summing to 81 s.", "r²SCAN relaxation (11 atoms, 200 k-points, 5 steps): 16 s on 16 vCPUs (AMD EPYC).", "r²SCAN single point with band energies (11 atoms, 200 k-points, bands at 174 k-points): 15 s on 16 vCPUs (AMD EPYC).", "r²SCAN single point with density of states (11 atoms, 147 k-points, 1,176-point k-mesh for the density of states): 13 s on 16 vCPUs (AMD EPYC).", "r²SCAN+SOC single point with density of states (11 atoms, 147 k-points, 1,176-point k-mesh for the density of states): 45 s on 16 vCPUs (AMD EPYC).", "Together these used 57 vCPU-minutes."]}}